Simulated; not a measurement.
{"formula": "MnPd2Pt5", "space_group": "I4/mmm", "property": "phonon-limited electrical resistivity", "method": {"name": "Harmonic phonons and their coupling to each spin's electrons by linear response in PBEsol, without spin–orbit coupling, and then the Boltzmann equation with the spins held in the ground state's order, whose result our own script scales to the converged plasma energies", "program": "dft", "known_error": "It leaves out magnons and disorder of the spins, and in our tests it gave 0.24 to 0.79 times the measured resistivities of seven magnets that are ordered at 300 K, and Fe's current a polarisation of 21%, against 77% measured in a film (arXiv:2412.20531)."}, "notes": ["Its metals are perfectly ordered here, and a real alloy of them may not be. The resistivity is the ordered model's. Scattering by disorder is left out, and can far outweigh the phonons', so the disordered alloy's may be many times higher.", "The mesh of phonons stands for a supercell 11 Å wide.", "The resistivity that is given without an axis is the inverse of the conductivity's mean over directions, any mean free path is a mean too, and each plasma energy a root mean square.", "Magnons and disorder of the spins are left out. They add to the resistivity and mix the two spins' currents, the more so the nearer the ordering temperature is, which isn't calculated here. Spin–orbit coupling, which mixes the spins, is left out too, and may matter with Pt.", "A magnet's phonons are interpolated plainly, with no correction from the mesh for the Fermi surface, which can put λ a fifth or more off.", "These numbers are for spins that are held in order, which can itself make directions differ. If the real crystal orders only below 300 K, or not at all, then at 300 K its current isn't polarised, and any disordered moments may scatter more than the phonons do.", "It's in PBEsol since we don't run r²SCAN's linear response on magnets.", "The remaining notes are on the crystal's structure and ground state.", "r²SCAN can give a metal moments that are too large, or that the real one lacks, and can choose the wrong order."], "caution": "Some of these results are doubtful; see the notes after them.", "values": {"resistivity_300K_microohm_cm": 11, "resistivity_by_axis_300K_microohm_cm": {"a": 9.2, "c": 15}, "current_weighted_mean_free_path_300K_nm": 10, "currents_spin_polarisation_towards_the_majority_percent": 29, "largest_size_of_that_polarisation_along_any_direction_percent": 59, "carriers_by_spin": {"majority": {"plasma_energy_eV": 4.4, "states_at_fermi_level_per_eV_per_atom": 0.62, "electron_phonon_coupling_lambda": 0.27, "transport_electron_phonon_coupling": 0.28}, "minority": {"plasma_energy_eV": 3.3, "states_at_fermi_level_per_eV_per_atom": 0.43, "electron_phonon_coupling_lambda": 0.26, "transport_electron_phonon_coupling": 0.28}}}, "structure": {"cell": {"a": 3.904, "c": 15.776}, "sites": [["Mn", "2a", 0, 0, 0], ["Pd", "4e", 0, 0, 0.2533], ["Pt", "2b", 0, 0, 0.5], ["Pt", "8g", 0, 0.5, 0.1224]], "relaxed_in": "r²SCAN", "starting_structure": "a guess, made by putting other elements into another crystal's structure, and relaxing or resizing it with learned potentials"}, "ground_state": {"method": "r²SCAN", "program": "dft", "energy_above_hull_meV_per_atom": 0, "magnetic_order": "ferromagnetic"}, "notes_on_the_results": {"notes": ["The values aren't for the structure given, but for the one to which it relaxes again in PBEsol, where its volume is 2.6% smaller. The moments within its atoms' spheres are 16% below the ground state's, and its net moment is 4.59 μB per formula unit, against the ground state's 5.39.", "The current is shared between the spins by Ziman's formula, as if only phonons scattered, and no collision flipped a spin. Its polarisation is then +29% in the mean over directions, and runs from +19% to +59% with the direction.", "Any mean free path isn't scaled to the converged plasma energies, and its convergence wasn't checked. With an eighth of the points on the mesh for the Fermi surface, the resistivity differs by up to 3%. For any spin that carries much of the current, the full mesh's density of states is within 3% of the converged one. The phonons' own mesh wasn't refined. The phonons were calculated directly at none of the wavevectors that would double the primitive cell, so an instability there could be missed."]}, "run_times": {"this_property": ["PBEsol single point, 2 runs (8 atoms, spin-polarised): 6 s (64 k-points) and 42 s (800 k-points) on 4 vCPUs (Intel Xeon).", "PBEsol relaxation (8 atoms, 400 k-points, spin-polarised, 6 steps): 19 s on 16 vCPUs (Intel Xeon).", "PBEsol DFPT electron–phonon coupling with its ground state and Boltzmann resistivity (8 atoms, 243 k-points, 9-point q-mesh, 4,608-point fine k- and q-mesh, spin-polarised): 45 min on 60 vCPUs (Intel Xeon).", "Together these used 45 vCPU-hours."]}}